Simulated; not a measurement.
{"formula": "Ba3CaRe2N6", "space_group": "P-3m1", "property": "orbital make-up of the electronic states", "method": {"name": "r²SCAN, with Löwdin's projections of the states", "program": "our DFT code", "known_error": "In our tests on 61 crystals, our DFT code and VASP agreed within 0.05 eV on a centre and 1 point on a share nine times in ten, but another choice of orbitals often changes a share by 10 to 60% of itself, and typically moves a centre by 0.1 eV, or by 0.3 for an early metal's d and 0.7 for a metal's p."}, "notes": ["Our DFT code projects the states on free atoms' orbitals, made orthogonal by Löwdin's method, and our own script averages over energy, so counts and shares are approximate.", "A shell's centre is the mean energy of the middle 80% of its filled states, over all its element's atoms, and its marks are the means around their 10% and 90% points. Its count includes its share of the bonds, so a formally empty shell has one too.", "What a shell has below the lowest energy that is counted, as in the 2s bands of N, O and F, is left out, so its count can be short.", "Energies are from the valence-band top, and states are counted down to −12 eV, or −17 for Ba 5p. A shell may have gaps between its marks, so its centre is a mean and needn't be a level. Weight in a distant band can pull a mark far out, and the centre too.", "The shares of the highest filled and the lowest empty state are means over any states that are degenerate with them. Those within 0.3 eV can differ, since a flatter band nearby can outweigh that state.", "The rest of the states lies in shells that aren't named, such as most elements' outer s, or in no orbital, as between the atoms. Most metals' empty p shells aren't projected on, so their neighbours' counts and shares take in part of that weight.", "The empty d shells of Ba and Ca are projected on for the shares, and not for the counts.", "The d shells of Ba and Ca are wide enough to take in part of the neighbours' states, so their weight in the filled states can be too high.", "These states are calculated without spin–orbit coupling, which would split Ba 5p and Re 5d.", "The remaining notes are on the crystal's structure and ground state.", "The gap in r²SCAN is typically 20 to 30% too narrow, by our tests."], "structure": {"cell": {"a": 6.293, "c": 7.239}, "sites": [["Ba", "1a", 0, 0, 0], ["Ba", "2d", "1/3", "2/3", 0.292], ["Ca", "1b", 0, 0, 0.5], ["Re", "2d", "1/3", "2/3", 0.7604], ["N", "6i", 0.1725, 0.8275, 0.7163]], "relaxed_in": "r²SCAN", "starting_structure": "a calculated one from the Alexandria database"}, "values": {"filled_shells": {"Ba 5p": {"electrons_per_atom": 6.0, "centre_eV": -12.6, "lower_mark_eV": -13.4, "upper_mark_eV": -11.8}, "Re 5d": {"electrons_per_atom": 4.7, "centre_eV": -3.51, "lower_mark_eV": -4.7, "upper_mark_eV": -0.7}, "N 2p": {"electrons_per_atom": 4.3, "centre_eV": -2.67, "lower_mark_eV": -4.5, "upper_mark_eV": -1.1}}, "shares_within_0.3_eV_of_the_valence_band_top_percent": {"Re 5d": 45, "N 2p": 20, "Ba 5d": 10, "the rest": 24}, "shares_within_0.3_eV_of_the_conduction_band_bottom_percent": {"Re 5d": 35, "Ba 5d": 29, "N 2p": 26, "Ca 3d": 5, "the rest": 5}, "shares_of_the_highest_filled_state_percent": {"Re 5d": 55, "N 2p": 16, "Ba 5d": 2, "the rest": 27}, "shares_of_the_lowest_empty_state_percent": {"Ba 5d": 43, "Re 5d": 31, "N 2p": 24, "the rest": 2}}, "ground_state": {"method": "r²SCAN", "program": "our DFT code", "energy_above_hull_meV_per_atom": 0, "magnetic_order": "none"}, "notes_on_the_results": {"notes": ["The highest energy at which Ba 5p holds most of the states is −11.62 eV, and the next band begins 6.55 eV above that."]}, "run_times": {"this_property": ["Our DFT code, r²SCAN single point with density of states, 2 runs (12 atoms, 100 k-points, 800-point k-mesh for the density of states): 11 to 13 s each on 16 vCPUs (AMD EPYC).", "Of these, the runs added for the analysis of the shells (methods run: r²SCAN) used 3.5 vCPU-minutes.", "Of these, the runs added for the analysis of the band edges (methods run: r²SCAN) used 2.9 vCPU-minutes.", "A calculation may also rest on runs that weren't added for it."]}}